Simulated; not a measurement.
{"formula": "V6C5", "space_group": "P3_112", "property": "barrier to an atom's migration", "of": {"atom": "V", "mechanism": "vacancy", "path": "the easiest"}, "method": {"name": "r²SCAN in a supercell, on paths from nudged elastic bands in the learned potential PET-MAD", "program": "The DFT code, with UPET 0.3.1 and ASE 3.30 for the paths", "known_error": ""}, "notes": ["The barrier is the least energy, above the lowest form of one isolated vacancy, at which the hops that were found join into an endless path. The energy to make the vacancy, its binding to other defects, and zero-point motion are left out.", "The supercell has 99 atoms and repeats every 8.8 Å, with the crystal's lattice held. The vacancy is neutral, since the crystal is a metal.", "The potential's own figures and the size corrections come from structures that the learned potential PET-MAD relaxed and DFT didn't. The potential was trained on r²SCAN.", "Each energy has its own size correction, for the strain between the defect and its periodic copies, which the potential finds in a cell of 297 atoms.", "An element's sites are numbered in the order in which the structure lists them.", "The search follows a limited number of forms and hops, and can miss a lower path.", "Fixed settings of the search for hops, unless a run says otherwise: BFGS relaxes the defect's forms to 0.015 eV/Å or for 150 steps, whichever comes first. Each hop is first relaxed halfway along, in up to 5 of the roomiest ways past the atoms in between. Only hops that may bear on a barrier, and a few more, get a band, by one of those ways. Another way gets one only if its middle lies below that band's top, so a lower way can be missed. A band starts with 5 to 9 images between its ends, and has springs of 1 eV/Å² and the improved tangent. FIRE moves it to 0.3 eV/Å or for 25 steps, and then, with its top image climbing and looser limits for the others, to 0.04 eV/Å or for 80 steps. A band that passes a resting place is split there. A top image that hasn't settled is then moved on its own, by BFGS. A hop is given up if its ends relax to other places, if over 0.12 eV/Å is left on its top image, or if an atom jumps over 2.2 Å between images. In a larger cell BFGS relaxes each form and saddle to 0.01 eV/Å or for 110 steps, with a saddle kept from moving along its unstable mode, or along its band if none is found. It counts as lost there if its fastest atom's distance to one of its 4 nearest neighbours changes by over 0.3 Å. Any band still running 120 minutes into the search is stopped, and so is any relaxation at 180 minutes.", "Fixed settings of the denser bands in PET-MAD: up to 12 hops that still have no saddle, and may decide the easiest path or the barrier that was asked for, get such bands from two starts, and keep the lower. Those have 7 to 35 images between their ends, whatever number the run has set, and springs of 5 eV/Å². FIRE moves them whole for up to 250 steps, and only then do their top images climb, by BFGS. They are given up 220 minutes into the search, and in this potential the search's other two limits on time are 180 minutes longer than usual.", "Fixed settings of DFT's correction of a hop: it takes up to 10 quasi-Newton steps, which start from the potential's force constants and move no atom over 0.2 Å. They end once the next is predicted to change the energy by under 0.02 eV, or 0.06 after the last that is allowed, and that change is added. A saddle whose first forces reach 0.15 eV/Å (rms) is also tested by a step off it, if any step is left."], "caution": "Some of these results are doubtful; see the notes after them.", "structure": {"cell": {"a": 5.083, "c": 14.3}, "sites": [["V", "6c", 0.1357, 0.2475, 0.4094], ["V", "6c", 0.1109, 0.5844, 0.2509], ["V", "6c", 0.4719, 0.2223, 0.2518], ["C", "3a", 0.1078, 0.8922, "1/3"], ["C", "3a", 0.4439, 0.5561, "1/3"], ["C", "3a", 0.7798, 0.2202, "1/3"], ["C", "3b", 0.4461, 0.5539, "5/6"], ["C", "3b", 0.7798, 0.2202, "5/6"]], "relaxed_in": "r²SCAN", "starting_structure": "a measured one from the Crystallography Open Database"}, "values": {"barrier_eV": 4.38, "path_crosses_the_crystal": "along a, or along a like direction in a separate row", "hops_calculated_in_DFT": [{"between": "V3 and V2", "length_Å": 3.04, "direction": "along ⟨2 0 −1⟩", "saddle_above_the_lowest_form_eV": 3.74}, {"between": "V2 and V2", "length_Å": 3.03, "direction": "along ⟨2 0 −1⟩", "saddle_above_the_lowest_form_eV": 3.78}, {"between": "V3 and V1", "length_Å": 3.1, "direction": "along ⟨2 0 −1⟩", "saddle_above_the_lowest_form_eV": 4.01}, {"between": "V3 and V1", "length_Å": 3.17, "direction": "along ⟨1 −1 0⟩", "saddle_above_the_lowest_form_eV": 4.07}, {"between": "V3 and V2", "length_Å": 3.18, "direction": "along ⟨1 −1 0⟩", "saddle_above_the_lowest_form_eV": 4.07}, {"between": "V2 and V1", "length_Å": 3.17, "direction": "along ⟨1 −1 0⟩", "saddle_above_the_lowest_form_eV": 4.18}, {"between": "V3 and V3", "length_Å": 2.82, "direction": "in the bc plane", "saddle_above_the_lowest_form_eV": 4.38}, {"between": "V3 and V2", "length_Å": 2.82, "saddle_above_the_lowest_form_eV": 4.62}, {"between": "V2 and V1", "length_Å": 2.88, "direction": "in the ac plane", "saddle_above_the_lowest_form_eV": 4.66}, {"between": "V3 and V2", "length_Å": 2.82, "saddle_above_the_lowest_form_eV": 4.74}, {"between": "V3 and V2", "length_Å": 2.82, "saddle_above_the_lowest_form_eV": 4.96}], "energy_above_the_lowest_form_eV": {"V3": 0.0, "V2": 0.02}, "neighbours_of_the_moving_atom": {"at_the_limiting_saddle": "2 C at 1.85 Å, 2 more C at 2.35 Å and 4 V at 2.59 to 2.63 Å", "nearest_other_atom_there": "V at 3.30 Å", "nearest_C_there_had_they_not_moved": "1.47 Å", "nearest_C_when_it_is_on_its_lattice_site": "5 at 1.96 to 2.12 Å"}, "size_correction_in_the_barrier_eV": -0.01, "by_the_learned_potential_alone": {"barrier_eV": 4.17, "energies_along_the_limiting_hop_without_size_correction_eV": [0.0, 0.98, 3.1, 4.18, 3.36, 1.16, 0.03], "limiting_hop_bows_by_Å": 0.0}}, "ground_state": {"method": "r²SCAN", "program": "dft", "energy_above_hull_meV_per_atom": 0, "magnetic_order": "none"}, "notes_on_the_results": {"notes": ["As the potential relaxes it, without DFT, the vacancy is lowest at V3. It is 0.04 eV higher at V2 and 0.45 eV higher at V1.", "On the potential's vacancy and saddle, r²SCAN found forces of 0.15 eV/Å (rms). Relaxing them in r²SCAN moved atoms by up to 0.06 Å. That took 1 step for the vacancy and 1 step for the saddle.", "Of 26 candidate hops, the potential has a finished band for 14. The search dropped 12 of the 26 beforehand, for lying over about 5 eV halfway or for sliding to another resting place. With no correction for the cell's size, it has the limiting hop's top at 4.18 eV. The lowest hops that this calculation left to the potential are one from V1 to V1, of 3.17 Å along ⟨2 0 −1⟩, with its top at 4.28 eV; one from V3 to V1, of 2.83 Å, at 5.00 eV; one from V3 to V1, of 2.82 Å, at 5.00 eV.", "By the potential alone, on structures that it relaxed and with its size corrections, joining hops into one network in the ab plane takes 0.36 eV more than its own easiest path.", "Joining hops into one network in all three directions takes 4.96 eV, by a calculation that rests partly on structures which only the potential relaxed.", "The potential's own barrier is rough, as any over 3 eV is, since a potential learns few cells that are so squeezed.", "In the supercell the potential has 4.18 eV for the saddle that limits its own easiest path, and on the same structures, with no atom moved, a second potential, PET-OMat, has 4.14 eV.", "The remaining notes are on the crystal's structure and ground state.", "Learned potentials relaxed some other structures of this formula and put them higher, and DFT didn't calculate them, so one may still be lower."]}, "run_times": {"this_property": ["The learned potential PET-MAD, relaxations and nudged elastic bands for a vacancy's hops, then single points of the smaller cell in PET-OMat (98 atoms, at least 14 paths, minima and saddles relaxed again with 296 atoms): 9.9 min on 16 vCPUs (AMD EPYC).", "The learned potential PET-MAD, finite-difference Hessian to precondition DFT's steps, 13 runs (98 atoms): 1.8 to 2.1 min each on 4 vCPUs (AMD EPYC), summing to 26 min.", "r²SCAN single point, 36 runs (98 atoms, 75 k-points): 2.3 to 4.8 min each on 16 vCPUs (AMD EPYC), summing to 2.2 h.", "Together these used 39 vCPU-hours."]}}